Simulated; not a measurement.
{"formula": "Pr2Cr3Co14", "space_group": "R-3m", "property": "magnetic moments under pressure", "method": {"name": "r²SCAN, from cells of slightly less and more volume with the shape and atoms relaxed, at 0 K", "program": "our DFT code", "known_error": "In our tests of r²SCAN on three strongly magnetic metals, the net moment's fall with pressure was within 12% of the measured one in two of them, but three times too small in YFe₂, and in 29 crystals whose d ln m/d ln V was 1 or more, another meta-GGA found no magnetic order in half, and typically differed by a factor of two in the rest; none of those tests used our PAW files with 4f in the core."}, "notes": ["The remaining notes are on the crystal's structure and ground state.", "Pr is calculated as trivalent, with its 4f electrons held in the core, so their moment and levels are left out. Its PAW file is pslibrary's, regenerated with an added f projector that was set by agreement with VASP.", "r²SCAN puts the magnetic metals Cr, Fe and Co too low in energy beside many of their compounds, so one that has been made can seem unstable, most of all where that element is among its competing phases.", "r²SCAN can give a metal moments that are too large, or that the real one lacks, and can choose the wrong order."], "caution": "Some of these results are doubtful; see the notes after them.", "values": {"log_moment_slope_with_log_volume": 1.6, "hydrostatic_bulk_modulus_GPa": 88.7}, "structure": {"cell": {"a": 8.452, "c": 12.436}, "sites": [["Pr", "6c", 0, 0, 0.3392], ["Cr", "9d", 0.5, 0, 0.5], ["Co", "6c", 0, 0, 0.0914], ["Co", "18f", 0.2842, 0, 0], ["Co", "18h", 0.1679, 0.8321, 0.1697]], "relaxed_in": "r²SCAN", "starting_structure": "a calculated one from the Materials Project"}, "ground_state": {"method": "r²SCAN", "program": "our DFT code", "energy_above_hull_meV_per_atom": 193, "magnetic_order_without_4f_moments": "ferrimagnetic", "kind_of_order_is_decided_in_this_method": false}, "notes_on_the_results": {"notes": ["With 0.5% less and more volume (steps of 0.005 in ln V), and the shape and atoms relaxed, in the same magnetic order, the pressure changes by +0.412 and −0.475 GPa, which is a bulk modulus of 88.7 GPa. Each 1% of volume changes a by 0.29% and c by 0.42%.", "The integral of the spin density's size, which is 1.83 μB per atom, changes by −0.85% when squeezed and by +0.75% when stretched, so d ln m/d ln V is 1.60. The net moment changes by −0.2112 and +0.1759 μB per formula unit.", "The usual steps of 2%, with a looser tolerance on the forces, were set aside, since their pressures changed unevenly. That may be the crystal's own response, in which case these results hold only for small changes of volume, or it may be numerical, as where a run ends in a higher electronic state. Even at the small step the two sides' moduli differ by about a tenth or more, so their mean is rough.", "Its elastic constants didn't settle whether the structure is mechanically stable, and these results are for it with its symmetry kept.", "The three cells that give the values were all relaxed in our DFT code. The run times, inputs and messages also cover those of the larger steps.", "The remaining notes are on the crystal's structure and ground state.", "The magnetic order is undecided, since the lowest states are too close to rank with confidence.", "In its magnetic order, a distortion shifts atoms by up to 0.05 Å, which is averaged out in the structure that is given."]}, "run_times": {"this_property": ["Our DFT code, r²SCAN relaxation in a fixed cell, 9 runs (19 atoms, 336 k-points, spin-polarised): from 1.7 min (4 steps) to 9.9 min (8 steps) on 16 vCPUs, summing to 54 min.", "Our DFT code, r²SCAN relaxation in a fixed cell, 5 runs (19 atoms, 336 k-points, spin-polarised): from 3.2 min (2 steps) to 18 min (5 steps) on 16 vCPUs (Intel Xeon), summing to 51 min.", "Together these used 28 vCPU-hours."]}}